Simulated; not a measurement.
{"formula": "Ba2Rh5As4", "space_group": "Fmmm", "property": "relaxed structure and formation energy", "method": {"name": "r²SCAN", "program": "dft", "known_error": "On compounds other than oxides and halides in our tests, it missed measured formation enthalpies by 0.06 eV per atom and volumes by 1.6% on average. Its competing phases and elements may have used any of our builds. Put on one zero, their energies agreed within 0.13 meV per atom in nine of ten, but about one magnetic run in fifty ended in another state."}, "notes": ["A learned potential took the relaxation's first steps, and DFT finished it. No distortion of lower symmetry was looked for, except any that an order of spins or orbitals brings, so the crystal may be unstable against one.", "The hull is built from a list of measured and predicted phases of these elements, in the same method. Most of those were relaxed by a learned potential and then loosely by DFT, which in a few left the potential's cell as it was.", "In our tests the cohesive energies of 22 transition metals missed by 0.4 eV per atom on average, and a compound carries its elements' errors in proportion.", "The states at the Fermi level are averaged over about 0.1 eV.", "A label such as Rh1 counts that element's sites, in the structure's order.", "The formation energy is relative to bcc Ba, fcc Rh and black As (not its usual form).", "Our list of phases has no other structure of this formula, so none was compared."], "values": {"formation_energy_eV_per_atom": -0.753, "energy_above_hull_meV_per_atom": 99, "cohesive_energy_eV_per_atom": 4.64, "band_gap_eV": 0.0, "states_at_fermi_level_per_eV_per_atom": 0.51, "unenhanced_sommerfeld_coefficient_mJ_per_K2_per_mol_of_atoms": 1.19, "density_g_per_cm3": 8.17, "volume_Å3_per_atom": 20.12, "magnetic_order": "none", "dimensions_of_bonding": 3, "is_polar": false, "nearest_neighbours_Å": {"Rh–As": 2.47, "Ba–As": 3.37}, "neighbours": {"Ba": "8 As (4 at 3.37, 2 at 3.61 and 2 at 3.84 Å) and 10 Rh (4 at 3.45, 2 at 3.48 and 4 at 3.62 Å)", "Rh1": "4 As at 2.52 Å and 4 Rh at 3.05 Å [RhAs₄ square]", "Rh2": "4 As at 2.48 Å and 4 Rh (2 at 2.87 and 2 at 3.05 Å) [RhAs₄ square]", "Rh3": "4 As at 2.47 Å and 2 Rh at 2.87 Å [RhAs₄, with angles of 87, 109 and 136°]", "As": "5 Rh (2 at 2.47, 2 at 2.48 and 1 at 2.52 Å) and 4 Ba (2 at 3.37, 1 at 3.61 and 1 at 3.84 Å)"}, "shortest_distances_of_other_pairs_Å": {"Ba–Ba": 3.92}, "lowest_mixture_of_other_formulas": [{"formula": "BaRh2As2", "space_group": "I4/mmm", "share_of_atoms": 0.909, "formation_energy_eV_per_atom": -0.937, "structure_is_from": "the Materials Project"}, {"formula": "Rh", "share_of_atoms": 0.091}], "energy_above_that_mixture_meV_per_atom": 99}, "structure": {"cell": {"a": 5.747, "b": 10.743, "c": 14.341}, "sites": [["Ba", "8i", 0, 0, 0.3632], ["Rh", "4a", 0, 0, 0], ["Rh", "8e", 0.25, 0.25, 0], ["Rh", "8f", 0.25, 0.25, 0.25], ["As", "16m", 0, 0.1639, 0.1252]], "relaxed_in": "r²SCAN", "before_relaxation": {"source": "a calculated one from the Alexandria database", "space_group": "Fmmm", "cell": {"a": 5.792, "b": 10.79, "c": 14.51}, "sites": [["Ba", "8i", 0, 0, 0.3642], ["Rh", "4a", 0, 0, 0], ["Rh", "8e", 0.25, 0.25, 0], ["Rh", "8f", 0.25, 0.25, 0.25], ["As", "16m", 0, 0.1635, 0.1254]]}}, "notes_on_the_results": {"notes": ["Through its 8 As, Ba shares faces with 2 Ba and 4 Rh, edges with 8 Ba and 7 Rh, and corners with 14 Rh. Through its 4 As, Rh1 shares edges with 6 Ba and 4 Rh, and corners with 4 Ba and 8 Rh (Rh–As–Rh 141°). Through its 4 As, Rh2 shares edges with 4 Ba and 6 Rh, and corners with 8 Ba and 4 Rh (Rh–As–Rh 136°). Through its 4 As, Rh3 shares faces with 4 Ba, edges with 4 Rh, and corners with 4 Ba and 8 Rh (Rh–As–Rh 136 to 141°).", "No lower state came from starting with parallel or opposed spins. The first, coarse run had moments, which died in the relaxation."]}, "run_times": {"relaxation_and_ground_state": ["The learned potential PET-MAD, first guess at the structure, which DFT may not use (11 atoms): 13 s on 4 vCPUs (Intel Xeon).", "r²SCAN single point, 6 runs (11 atoms): from 16 s (160 k-points, light settings) to 39 s (160 k-points, spin-polarised, light settings) on 4 vCPUs (Intel Xeon), summing to 3.0 min.", "r²SCAN single point, 5 runs: from 12 s (11 atoms, 480 k-points) to 45 s (22 atoms, 96 k-points, spin-polarised, light settings) on 16 vCPUs (Intel Xeon), summing to 2.1 min.", "r²SCAN relaxation, 2 runs (11 atoms, 240 k-points, spin-polarised, 6 steps): 19 to 30 s each on 16 vCPUs.", "r²SCAN single point with band energies (11 atoms, 240 k-points, bands at 186 k-points): 23 s on 16 vCPUs (Intel Xeon).", "Together these used 66 vCPU-minutes."]}}